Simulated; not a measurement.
{"formula": "Rb2HfF6", "space_group": "P-3m1", "property": "elastic stiffness", "method": {"name": "r²SCAN, from the stresses under strains of about 1% with the atoms relaxed, at 0 K", "program": "dft", "known_error": "In our tests of r²SCAN on semiconductors and insulators without moments, the bulk modulus was typically 6% from the measured one (167 crystals), and the shear modulus 4%, mostly too high (57)."}, "notes": ["The constants are the independent ones, in Voigt's notation, with x along a and y in the plane of a and b.", "The first three moduli are a polycrystal's, as Hill's means of Reuss's and Voigt's bounds, and they give the sound speeds and the Debye temperature. The hydrostatic bulk modulus is a single crystal's, in the limit of zero pressure. The minimum conductivity is Cahill's estimate of what vibrations alone would carry in the same solid fully disordered, at high temperature, and isn't the crystal's.", "An elastically stable crystal can still have unstable vibrations.", "The values leave out spin–orbit coupling.", "The remaining notes are on the crystal's structure and ground state.", "The gap of a halide in r²SCAN is typically 25 to 35% too narrow, by our tests."], "structure": {"cell": {"a": 6.106, "c": 4.773}, "sites": [["Rb", "2d", "1/3", "2/3", 0.3032], ["Hf", "1a", 0, 0, 0], ["F", "6i", 0.1584, 0.8416, 0.7698]], "relaxed_in": "r²SCAN", "starting_structure": "a measured one from the Crystallography Open Database"}, "values": {"bulk_modulus_GPa": 28.2, "shear_modulus_GPa": 14.9, "young_modulus_GPa": 38.0, "poisson_ratio": 0.28, "elastically_stable": true, "elastic_constants_GPa": {"C11": 50.9, "C12": 20.0, "C13": 18.3, "C33": 40.6, "C44": 15.7, "C14": -2.2}, "density_g_per_cm3": 4.99, "hydrostatic_bulk_modulus_GPa": 28.0, "bulk_modulus_bounds_GPa": [28.0, 28.4], "shear_modulus_bounds_GPa": [14.7, 15.1], "universal_anisotropy_index": 0.14, "bulk_over_shear_modulus": 1.89, "young_moduli_along_x_y_z_GPa": [38.9, 38.9, 31.2], "linear_compressibilities_along_x_y_z_per_TPa": [10.1, 10.1, 15.5], "longitudinal_sound_speed_km_per_s": 3.1, "transverse_sound_speed_km_per_s": 1.73, "mean_sound_speed_km_per_s": 1.92, "debye_temperature_K": 222, "minimum_lattice_thermal_conductivity_W_per_m_K": 0.55}, "ground_state": {"method": "r²SCAN", "program": "dft", "energy_above_hull_meV_per_atom": 0, "magnetic_order": "none"}, "run_times": {"this_property": ["r²SCAN relaxation in a fixed cell for the elastic constants, 5 runs (9 atoms, 150 k-points): from 7 s (1 step) to 28 s (3 steps) on 4 vCPUs (Intel Xeon), summing to 99 s."]}}